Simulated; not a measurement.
{"formula": "CdSeO3", "space_group": "P2_1/c", "property": "electric field gradients and quadrupole couplings", "method": {"name": "r²SCAN", "program": "dft", "known_error": "In our tests on 74 crystals, 83 quadrupole couplings of various elements lay typically 10% from the measured ones, and within 25% four times in five, though small ones can be far off."}, "notes": ["The gradients are for atoms at rest. Vzz is the tensor's principal value of largest size. A coupling is the size of eQVzz/h, for the isotope's tabulated quadrupole moment Q (Stone, IAEA, INDC(NDS)-0833, 2021). A site's number counts its element's sites in the structure's order.", "The remaining notes are on the crystal's structure and ground state.", "The gap in r²SCAN is typically 20 to 30% too narrow, by our tests."], "caution": "Some of these results are doubtful; see the notes after them.", "structure": {"cell": {"a": 5.741, "b": 12.961, "c": 8.667, "beta": 101.62}, "sites": [["Cd", "4e", 0.1186, 0.2453, 0.1512], ["Cd", "4e", 0.3162, 0.5768, 0.1102], ["Se", "4e", 0.0823, 0.5245, 0.7333], ["Se", "4e", 0.475, 0.6698, 0.515], ["O", "4e", 0.04, 0.5956, 0.2729], ["O", "4e", 0.0964, 0.0784, 0.6522], ["O", "4e", 0.2619, 0.7361, 0.9924], ["O", "4e", 0.2697, 0.2373, 0.9168], ["O", "4e", 0.3412, 0.5182, 0.867], ["O", "4e", 0.4668, 0.1529, 0.1683]], "relaxed_in": "r²SCAN", "starting_structure": "a measured one from the Crystallography Open Database"}, "values": {"sites": {"Cd1": {"Vzz_1e21_V_per_m2": -4.64, "asymmetry": 0.84}, "Cd2": {"Vzz_1e21_V_per_m2": -6.1, "asymmetry": 0.49}, "Se1": {"Vzz_1e21_V_per_m2": -34.3, "asymmetry": 0.03}, "Se2": {"Vzz_1e21_V_per_m2": -34.1, "asymmetry": 0.01}, "O1": {"Vzz_1e21_V_per_m2": 13.3, "asymmetry": 0.41, "Vzz_axis": "towards a neighbouring Se", "isotope": "17O", "quadrupole_coupling_size_MHz": 8.25, "highest_NQR_line_MHz": 2.4}, "O2": {"Vzz_1e21_V_per_m2": 13.5, "asymmetry": 0.43, "Vzz_axis": "towards a neighbouring Se", "isotope": "17O", "quadrupole_coupling_size_MHz": 8.36, "highest_NQR_line_MHz": 2.42}, "O3": {"Vzz_1e21_V_per_m2": 13.7, "asymmetry": 0.5, "Vzz_axis": "towards a neighbouring Se", "isotope": "17O", "quadrupole_coupling_size_MHz": 8.47, "highest_NQR_line_MHz": 2.43}, "O4": {"Vzz_1e21_V_per_m2": 13.9, "asymmetry": 0.4, "Vzz_axis": "towards a neighbouring Se", "isotope": "17O", "quadrupole_coupling_size_MHz": 8.6, "highest_NQR_line_MHz": 2.51}, "O5": {"Vzz_1e21_V_per_m2": 13.7, "asymmetry": 0.4, "Vzz_axis": "towards a neighbouring Se", "isotope": "17O", "quadrupole_coupling_size_MHz": 8.51, "highest_NQR_line_MHz": 2.48}, "O6": {"Vzz_1e21_V_per_m2": 13.8, "asymmetry": 0.3, "Vzz_axis": "towards a neighbouring Se", "isotope": "17O", "quadrupole_coupling_size_MHz": 8.52, "highest_NQR_line_MHz": 2.51}}}, "ground_state": {"method": "r²SCAN", "program": "dft", "energy_above_hull_meV_per_atom": 0, "magnetic_order": "none"}, "notes_on_the_results": {"notes": ["By Löwdin's projections, O4's p orbital along the axis of Vzz holds 1.42 electrons, and the two across it 1.82 each on average; O5's p orbital along the axis of Vzz holds 1.43 electrons, and the two across it 1.82 each on average; O6's p orbital along the axis of Vzz holds 1.42 electrons, and the two across it 1.82 each on average. These counts move charge from anions to cations, so they compare only between sites with like neighbours, and to about 0.03 electron. In our tests such counts followed large changes of a gradient, but not always those of about 10%.", "Where the asymmetry is near 1, Vzz's sign and axis say little."]}, "run_times": {"this_property": ["r²SCAN single point with electric field gradients (40 atoms, 72 k-points): 50 s on 16 vCPUs (Intel Xeon).", "r²SCAN single point (40 atoms, 72 k-points): 53 s on 16 vCPUs (AMD EPYC).", "Together these used 27 vCPU-minutes."]}}